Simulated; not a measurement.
{"formula": "Sr7Sb3N2", "space_group": "I4/mmm", "property": "optical response and colour of a metal", "method": {"name": "r²SCAN+rVV10", "program": "dft", "known_error": "In our tests on 21 metals, its reflectance near 633 nm missed the measured one by 4 percentage points in the median, but by 19 to 28 in copper, TiN and AuAl₂, and in an earlier test by 38 in VN."}, "notes": ["The spectrum is that of independent particles, without local fields or spin–orbit coupling. The free electrons' damping isn't calculated, but taken as 0.1 eV. The transitions between bands are smeared by 0.1 eV, and their lifetimes, which would smooth peaks and dips, are left out.", "A reflectance is a flat surface's at normal incidence, and the colour is that of its mirror reflection in daylight. They and ε are means over polarisations. The film is free-standing and has that mean ε, and the sunlight is AM1.5G. The sphere is far smaller than the wavelength, and a value for a range is a mean over photon energy.", "The lowest plasmon is taken as the first energy at which ε₁ rises through zero with an ε₂ under 2, or under 5 if that zero is sharp. The strongest peak of energy loss can lie far higher. Over 8 eV ε₁ often grazes zero, so the plasmon can be many eV wide, and another zero could have counted. Its energy hasn't been tested against measurement."], "values": {"unscreened_plasma_energy_of_free_electrons_eV": 1.76, "least_unscreened_plasma_energy_over_polarisations_eV": 0.82, "polarisation_of_plasmon_and_onset": "across c", "lowest_plasmon_eV": 10.2, "interband_onset_eV": null, "reflectance_percent": {"450 nm": 30, "550 nm": 25, "633 nm": 21, "650 nm": 20}, "permittivity_at_633_nm": {"ε1": 7.1, "ε2": 0.73}, "interband_ε2": {"0.5 eV": 13, "0.75 eV": 6.4, "1 eV": 2.0, "1.25 eV": 1.3, "1.5 eV": 0.36, "2 eV": 0.74, "3 eV": 6.2, "5 eV": 6.9}, "colour_CIELAB": {"L*": 56, "a*": -2, "b*": -8, "C*": 9}, "sunlight_absorbed_by_an_opaque_piece_percent": 75, "daylight_through_a_10_nm_film_percent": 74, "width_of_hyperbolic_range_eV": 0.0, "absorption_of_a_small_sphere_in_water_um2_per_um3": {"400 to 700 nm": 4.1, "700 to 1350 nm": 5.0}, "mean_interband_ε2_from_800_to_2500_nm": 4.1}, "structure": {"cell": {"a": 5.096, "c": 27.284}, "sites": [["Sr", "2a", 0, 0, 0], ["Sr", "4e", 0, 0, 0.197], ["Sr", "8g", 0, 0.5, 0.0965], ["Sb", "2b", 0, 0, 0.5], ["Sb", "4e", 0, 0, 0.32], ["N", "4e", 0, 0, 0.0959]], "relaxed_in": "r²SCAN+rVV10", "starting_structure": "a calculated one from the Alexandria database"}, "ground_state": {"method": "r²SCAN+rVV10", "program": "dft", "energy_above_hull_meV_per_atom": 27, "magnetic_order": "none"}, "notes_on_the_results": {"notes": ["The free electrons' plasma energy is 1.76 eV (2.1 across c and 0.8 along c). The plasmon is given for light polarised across c, where the crystal conducts best. That polarisation's ε₁ first rises through zero at 0.93 eV, but with an ε₂ of 2.4 that is too damped to count as a plasmon. With such a loss a zero counts only if its width is under a fifth of its energy, and this one's width is 0.24 eV, which depends on the assumed damping. The lowest zero that is sharp, or has little loss, is the plasmon at 10.20 eV. By axis, the lowest plasmons are: none under 8 eV (a zero at 0.93 eV is too damped) across c and 1.00 eV (a zero at 0.36 eV is too damped) along c.", "Up to 8 eV, the mean ε₂ of the transitions between bands has a local peak of 12 at 4.4 eV. For light polarised across c, the ε₂ of the transitions between bands is already over 1 at 0.3 eV, the lowest energy that is looked at, so no onset is given. But it falls under 1 higher up. Counting only energies below 5 eV, it stays there longest from 1.31 eV, and that stretch ends at 1.97 eV. A clear window, in which it stays under 1 just above the plasmon, is looked for only where the plasmon lies under 5 eV.", "Between 0.5 and 5 eV, a small sphere of it in water absorbs with its most prominent peak at 0.84 eV, where its cross-section for each volume is 25 μm² per μm³ and ε is −2.6 + 2.6i for the polarisation that absorbs most. By 5 eV that cross-section has risen further, to 71. The sphere's plasmon needs ε₁ near −3.5 and a small ε₂.", "From 5.97 eV to 6.65 eV, ε₁ is negative for one polarisation and positive for another, and that is the widest of several such stretches. But to count as hyperbolic it has to be larger in size than ε₂ in both, and no such range is 0.05 eV wide. Within that stretch it comes nearest at 6.32 eV, where ε is −1.7 + 3.6i across c and 2.0 + 4.2i along c."]}, "run_times": {"this_property": ["r²SCAN+rVV10 single point with independent-particle optics (12 atoms, 243 k-points, 131 empty bands, k·p interpolation between the k-points): 38 min on 4 vCPUs (AMD EPYC)."]}}